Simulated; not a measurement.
{"formula": "Rb2SrPu2O7", "space_group": "Aem2", "property": "relaxed structure and formation energy", "method": {"name": "r²SCAN+U (U = 1 eV on Pu)", "program": "dft", "known_error": "On 18 oxides and halides of Np and Pu in our tests, each left out of the fit of its elements' energies, it missed measured formation enthalpies by 0.04 eV per atom on average, but, partly against estimated enthalpies, it put some halides 0.05 to 0.27 too low."}, "notes": ["A learned potential took the relaxation's first steps, and DFT finished it. No distortion of lower symmetry was looked for, except any that an order of spins or orbitals brings, so the crystal may be unstable against one.", "The values with spin–orbit coupling rest on a further run, with no atom moved and the spins started along c. All the others leave it out.", "The hull is built from a list of measured and predicted phases of these elements, in the same method. Most of those were relaxed by a learned potential and then loosely by DFT, which in a few left the potential's cell as it was.", "The energies of the metals with a U, and of O₂, F₂ and Cl₂, each have a shift that is fitted to measured formation enthalpies.", "The density takes Pu's mass number as 244.", "A label such as O1 counts that element's sites, in the structure's order.", "The formation energy is relative to bcc Rb, fcc Sr (ferromagnetic in r²SCAN, unlike the real metal; the moments lower that metal by about 8 meV per Sr atom), Pu's fitted energy and O₂'s fitted energy.", "Our list of phases has no other structure of this formula, so none was compared.", "The moments on plutonium are the spins alone, without the orbital moment, which opposes the spin and is usually as large or larger. The real moments on plutonium, and their order, may be quite different, or they may vanish.", "Plutonium has no stable isotope, so this crystal is radioactive.", "The formation energy isn't corrected for spin–orbit coupling.", "In our tests on NpO₂ and PuO₂, the gap in r²SCAN+U was 0.9 to 1.4 eV too narrow (against the measured gaps in McCleskey et al., J. Appl. Phys. 113, 013515, 2013).", "With spin–orbit coupling a gap in r²SCAN+U is usually too narrow, so it needn't be nearer the real one than the gap without.", "r²SCAN+U can choose the wrong magnetic order, or give one to a crystal that really has none."], "caution": "Some of these results are doubtful; see the notes after them.", "values": {"formation_energy_eV_per_atom": -2.827, "energy_above_hull_meV_per_atom": 19, "band_gap_eV": 1.56, "gap_is_direct": false, "least_direct_gap_eV": 1.57, "density_g_per_cm3": 6.86, "volume_Å3_per_atom": 17.33, "magnetic_order": "antiferromagnetic", "kind_of_order_is_decided_in_this_method": true, "net_moment_μB_per_formula_unit": 0.0, "band_gap_with_spin_orbit_eV": 1.34, "dimensions_of_bonding": 3, "is_polar": true, "nearest_neighbours_Å": {"Pu–O": 1.97, "Sr–O": 2.61, "Rb–O": 2.86}, "neighbours": {"Rb": "8 O at 2.86 to 3.39 Å [1 more O at 3.64 Å]", "Sr": "12 O (8 at 2.61 to 2.83 and 4 at 3.35 to 3.44 Å) [distorted SrO₁₂ cuboctahedron]", "Pu": "6 O at 1.97 to 2.21 Å [PuO₆ octahedron, uneven bonds, angles 83 to 98°]", "O1": "2 Pu at 2.15 Å (160° apart) and 4 Sr (2 at 2.68 to 2.77 and 2 at 3.35 to 3.38 Å)", "O2": "2 Pu at 2.15 and 2.18 Å (158° apart), 1 Sr at 2.69 Å and 2 Rb at 2.86 and 3.39 Å", "O3": "1 Pu at 1.97 Å and 5 Rb at 2.88 to 3.17 Å", "O4": "2 Pu at 2.21 Å (154° apart), 2 Sr at 2.61 and 2.83 Å and 1 Rb at 3.27 Å"}, "shortest_distances_of_other_pairs_Å": {"Sr–Pu": 3.55, "Rb–Pu": 3.76, "Rb–Rb": 3.95}, "lowest_mixture_of_other_formulas": [{"formula": "Rb2PuO4", "space_group": "I4/mmm", "share_of_atoms": 0.365, "formation_energy_eV_per_atom": -2.441, "structure_is_from": "the Materials Project"}, {"formula": "Rb3Sr2PuO6", "space_group": "C2/m", "share_of_atoms": 0.25, "formation_energy_eV_per_atom": -2.585, "structure_is_from": "Alexandria"}, {"formula": "Sr2Pu2O7", "space_group": "P-1", "share_of_atoms": 0.229, "formation_energy_eV_per_atom": -3.25, "structure_is_by_analogy": true}, {"formula": "PuO2", "space_group": "Fm-3m", "share_of_atoms": 0.156, "formation_energy_eV_per_atom": -3.613, "structure_is_from": "the Materials Project"}], "energy_above_that_mixture_meV_per_atom": 19}, "structure": {"cell": {"a": 6.029, "b": 22.735, "c": 6.068}, "sites": [["Rb", "8d", 0.2485, 0.0564, 0], ["Sr", "4c", 0.2549, 0.25, 0.0358], ["Pu", "8d", 0.2471, 0.1567, 0.5051], ["O", "4c", 0.1869, 0.25, 0.488], ["O", "8d", 0.0463, 0.1561, 0.2067], ["O", "8d", 0.2741, 0.0702, 0.5089], ["O", "8d", 0.4684, 0.1752, 0.7868]], "relaxed_in": "r²SCAN+U (U = 1 eV on Pu)", "before_relaxation": {"source": "a calculated one from the Alexandria database", "space_group": "I4/mmm", "cell": {"a": 4.335, "c": 22.705}, "sites": [["Rb", "4e", 0, 0, 0.191], ["Sr", "2a", 0, 0, 0], ["Pu", "4e", 0, 0, 0.4069], ["O", "2b", 0, 0, 0.5], ["O", "4e", 0, 0, 0.3194], ["O", "8g", 0, 0.5, 0.0825]]}}, "notes_on_the_results": {"notes": ["The crystal's relaxation began in space group I4/mmm with 12 atoms in the primitive cell, and didn't keep that symmetry.", "Through its 12 O, Sr shares faces with 4 Sr and 8 Pu, and corners with 4 Sr. Through its 6 O, Pu shares faces with 4 Sr, and corners with 5 Pu (Pu–O–Pu 154 to 160°). That count leaves out Rb.", "Occupations of the f shells' natural orbitals, out of 1 for each spin, with U = 1 eV on Pu: Pu, majority 0.99, 0.98 × 2, 0.41, 0.27, 0.26, 0.04 and minority 0.24, 0.18 × 2, 0.08 × 2, 0.06, 0.00. These 5f orbitals are found without spin–orbit coupling, which would mix them, so the real states are combinations of them.", "The electrons with a U may settle in several states, and this is the lowest that a search found in this cell. The orbitals with a U have less symmetry than the starting structure, and the atoms were free to follow. An order of f orbitals can distort a crystal far more here than it really does.", "The band gap is indirect, from a point near k = (0.17, 0.67, 0) to Γ. At their nearest, the two edges' k-points lie 0.25 Å⁻¹ apart. The least direct gap lies at a point near k = (0.1, 0.44, 0). Here k is in the reciprocal axes of the conventional cell."]}, "run_times": {"relaxation_and_ground_state": ["The learned potential PET-OMat, first guess at the structure, which DFT may not use (12 atoms): 11 s on 4 vCPUs (AMD EPYC).", "r²SCAN+U single point, 25 runs: from 30 s (12 atoms, 49 k-points, spin-polarised) to 4.5 min (24 atoms, 24 k-points, spin-polarised, light settings) on 4 vCPUs (Intel Xeon), summing to 40 min.", "r²SCAN+U single point, 22 runs (spin-polarised): from 19 s (12 atoms, 49 k-points) to 18 min (48 atoms, 48 k-points) on 16 vCPUs (Intel Xeon), summing to 77 min.", "r²SCAN+U single point, 2 runs (48 atoms, 48 k-points, spin-polarised): 6.4 to 11 min each on 32 vCPUs.", "r²SCAN+U search for the lowest filling of the orbitals, 2 runs (12 atoms, spin-polarised, light settings): 3.9 min (15 k-points) and 4.7 min (25 k-points) on 4 vCPUs (Intel Xeon).", "r²SCAN+U search for the lowest filling of the orbitals (48 atoms, 9 k-points, spin-polarised, light settings): 4.9 min on 16 vCPUs (Intel Xeon).", "r²SCAN+U relaxation, 3 runs (12 atoms, spin-polarised): from 5.3 min (40 k-points, 8 steps) to 6.2 min (49 k-points, 9 steps) on 4 vCPUs (Intel Xeon), summing to 17 min.", "r²SCAN+U relaxation, 12 runs (spin-polarised): from 63 s (12 atoms, 200 k-points, 2 steps) to 1.7 h (48 atoms, 15 k-points, 23 steps) on 16 vCPUs (Intel Xeon), summing to 3.9 h.", "r²SCAN+U relaxation, with its SCF unconverged, 3 runs (spin-polarised): from 2.4 min (24 atoms, 20 k-points) to 8.6 min (48 atoms, 15 k-points) on 16 vCPUs (Intel Xeon), summing to 18 min.", "r²SCAN+U single point, with its SCF unconverged, 2 runs (48 atoms, 48 k-points, spin-polarised): 15 to 19 min each on 16 vCPUs.", "r²SCAN+U single point with band energies, 3 runs (24 atoms, spin-polarised): from 83 s (24 k-points, bands at 15 k-points) to 3.6 min (100 k-points, bands at 64 k-points) on 16 vCPUs, summing to 6.7 min.", "r²SCAN+U+SOC single point with band energies, 2 runs (24 atoms, 24 k-points): 4.3 min (bands at 15 k-points) and 50 min (with a search for the band edges over many further k-points) on 16 vCPUs.", "Together these used 128 vCPU-hours."]}}